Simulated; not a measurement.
{"formula": "CaAuZnSi2", "space_group": "I-4m2", "property": "electric field gradients and quadrupole couplings", "method": {"name": "r²SCAN", "program": "dft", "known_error": "These runs use's own PAW data, which differ from the ground state's."}, "notes": ["The gradients are for atoms at rest. Vzz is the tensor's principal value of largest size. A coupling is the size of eQVzz/h, for the isotope's tabulated quadrupole moment Q (Stone, IAEA, INDC(NDS)-0833, 2021).", "Spin–orbit coupling is left out, which can move the gradients at and beside Au. In our tests it moved some heavy elements' by next to nothing, and Bi's in Bi₂Se₃ by over half."], "caution": "Some of these results are doubtful; see the notes after them.", "structure": {"cell": {"a": 4.19, "c": 10.347}, "sites": [["Ca", "2a", 0, 0, 0], ["Au", "2c", 0, 0.5, 0.25], ["Zn", "2d", 0, 0.5, 0.75], ["Si", "4e", 0, 0, 0.3879]], "relaxed_in": "r²SCAN", "starting_structure": "a calculated one from the Open Quantum Materials Database"}, "values": {"sites": {"Ca": {"Vzz_1e21_V_per_m2": 0.4, "asymmetry": 0.0, "isotope": "43Ca", "quadrupole_coupling_size_MHz": 0.398, "highest_NQR_line_MHz": 0.085}, "Au": {"Vzz_1e21_V_per_m2": -12.5, "asymmetry": 0.0, "Vzz_axis": "along c", "isotope": "197Au", "quadrupole_coupling_size_MHz": 165, "highest_NQR_line_MHz": 82.4}, "Zn": {"Vzz_1e21_V_per_m2": -3.34, "asymmetry": 0.0, "isotope": "67Zn", "quadrupole_coupling_size_MHz": 9.85, "highest_NQR_line_MHz": 2.95}, "Si": {"Vzz_1e21_V_per_m2": -0.71, "asymmetry": 0.19}}}, "ground_state": {"method": "r²SCAN", "program": "dft", "energy_above_hull_meV_per_atom": 10, "magnetic_order": "none"}, "notes_on_the_results": {"notes": ["By Löwdin's projections in the DFT code, Au's d orbitals hold 9.60 electrons, and dxy + dx²−y² − (dxz + dyz)/2 − dz² is +0.03, with z along the axis of Vzz. These counts move charge from anions to cations, so they compare only between sites with like neighbours, and to about 0.03 electron. A positive imbalance makes Vzz more positive, but uneven p orbitals, which aren't counted, often outweigh it.", "The gradient at Au is less sure than the known error says. Those of linear gold(I) were 11 to 38% too small, and those of square-planar gold(III) up to 1.9 mm/s off, most of all where the measured one is near zero.", "At Ca, Zn and Si, a coarser mesh of k-points may change the gradient by up to a quarter, or by 0.04 × 10²¹ V/m² where it is small."]}, "run_times": {"this_property": ["r²SCAN single point with electric field gradients (5 atoms, 4,608 k-points): 25 s on 4 vCPUs (Intel Xeon).", "r²SCAN single point with electric field gradients on a coarser k-mesh as a check (5 atoms, 2,025 k-points): 11 s on 4 vCPUs (AMD EPYC).", "r²SCAN single point (5 atoms, 972 k-points): 15 s on 4 vCPUs (AMD EPYC).", "Together these used 3.4 vCPU-minutes."]}}